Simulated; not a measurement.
{"formula": "C9H9ClCuN5", "space_group": "P-1", "property": "electric field gradients and quadrupole couplings", "method": {"name": "r²SCAN+rVV10", "program": "dft", "known_error": "In our tests on 74 crystals, 83 quadrupole couplings of various elements lay typically 10% from the measured ones, and within 25% four times in five, though small ones can be far off."}, "notes": ["The gradients are for atoms at rest. Vzz is the tensor's principal value of largest size. A coupling is the size of eQVzz/h, for the isotope's tabulated quadrupole moment Q (Stone, IAEA, INDC(NDS)-0833, 2021). A site's number counts its element's sites in the structure's order.", "Our tests had no ²H, and no ¹⁴N in a molecule. Where water or a CH₃, NH₃ or NH₄ group turns, a measured coupling is an average, and can be far smaller.", "The remaining notes are on the crystal's structure and ground state.", "r²SCAN binds monovalent Cu in halides too weakly against divalent Cu and the metal, by 0.3 to 0.5 eV for each Cu atom in our tests against measurement. So it makes the real CuCl, CuBr and CuI unstable, and halides with less Cu too stable.", "r²SCAN+rVV10 puts Cu's and Ag's filled d levels too high, so such a compound's gap is typically 0.6 to 1.1 eV too narrow, and can close."], "caution": "Some of these results are doubtful; see the notes after them.", "structure": {"cell": {"a": 7.215, "b": 7.451, "c": 9.702, "alpha": 82.77, "beta": 77.56, "gamma": 85.23}, "sites": [["Cu", "2i", 0.1623, 0.3305, 0.3871], ["C", "2i", 0.0796, 0.1458, 0.6637], ["C", "2i", 0.1729, 0.8103, 0.9277], ["C", "2i", 0.1957, 0.1094, 0.5211], ["C", "2i", 0.1983, 0.5871, 0.1337], ["C", "2i", 0.2828, 0.7157, 0.0267], ["C", "2i", 0.3689, 0.184, 0.4628], ["C", "2i", 0.4379, 0.3307, 0.8752], ["C", "2i", 0.4665, 0.547, 0.2301], ["C", "2i", 0.47, 0.7555, 0.0213], ["N", "2i", 0.0135, 0.212, 0.064], ["N", "2i", 0.0663, 0.0949, 0.1627], ["N", "2i", 0.0864, 0.9933, 0.7736], ["N", "2i", 0.239, 0.9398, 0.8252], ["N", "2i", 0.2875, 0.5055, 0.2341], ["H", "2i", 0.0708, 0.8287, 0.3383], ["H", "2i", 0.0551, 0.5481, 0.1401], ["H", "2i", 0.1289, 0.2634, 0.6989], ["H", "2i", 0.1598, -0.0083, 0.479], ["H", "2i", 0.2918, 0.3047, 0.8781], ["H", "2i", 0.4291, 0.2726, 0.5204], ["H", "2i", 0.4666, 0.1264, 0.3758], ["H", "2i", 0.4583, 0.1483, 0.0625], ["H", "2i", 0.4648, 0.5222, 0.6877], ["Cl", "2i", 0.1501, 0.614, 0.596]], "relaxed_in": "r²SCAN+rVV10", "starting_structure": "a measured one from the Crystallography Open Database"}, "values": {"sites": {"Cu": {"Vzz_1e21_V_per_m2": 4.91, "asymmetry": 0.68, "Vzz_axis": "at 81° to its shortest bond (to N)", "isotope": "63Cu", "quadrupole_coupling_size_MHz": 26.1, "highest_NQR_line_MHz": 14.0}, "C1": {"Vzz_1e21_V_per_m2": 4.07, "asymmetry": 0.27}, "C2": {"Vzz_1e21_V_per_m2": -1.67, "asymmetry": 0.56}, "C3": {"Vzz_1e21_V_per_m2": 1.97, "asymmetry": 0.79}, "C4": {"Vzz_1e21_V_per_m2": 2.89, "asymmetry": 0.85}, "C5": {"Vzz_1e21_V_per_m2": 2.28, "asymmetry": 0.64}, "C6": {"Vzz_1e21_V_per_m2": 2.67, "asymmetry": 0.11}, "C7": {"Vzz_1e21_V_per_m2": 3.34, "asymmetry": 0.07}, "C8": {"Vzz_1e21_V_per_m2": 3.12, "asymmetry": 0.93}, "C9": {"Vzz_1e21_V_per_m2": 3.81, "asymmetry": 0.13}, "N1": {"Vzz_1e21_V_per_m2": -9.09, "asymmetry": 0.32, "isotope": "14N", "quadrupole_coupling_size_MHz": 4.49, "highest_NQR_line_MHz": 3.73}, "N2": {"Vzz_1e21_V_per_m2": -8.89, "asymmetry": 0.58, "isotope": "14N", "quadrupole_coupling_size_MHz": 4.39, "highest_NQR_line_MHz": 3.93}, "N3": {"Vzz_1e21_V_per_m2": -5.32, "asymmetry": 0.84, "isotope": "14N", "quadrupole_coupling_size_MHz": 2.63, "highest_NQR_line_MHz": 2.52}, "N4": {"Vzz_1e21_V_per_m2": -8.84, "asymmetry": 0.56, "isotope": "14N", "quadrupole_coupling_size_MHz": 4.37, "highest_NQR_line_MHz": 3.88}, "N5": {"Vzz_1e21_V_per_m2": -6.4, "asymmetry": 0.2, "isotope": "14N", "quadrupole_coupling_size_MHz": 3.16, "highest_NQR_line_MHz": 2.53}, "H1": {"Vzz_1e21_V_per_m2": 2.68, "asymmetry": 0.05, "isotope": "2H", "quadrupole_coupling_size_MHz": 0.185, "highest_NQR_line_MHz": 0.141}, "H2": {"Vzz_1e21_V_per_m2": 2.77, "asymmetry": 0.07, "isotope": "2H", "quadrupole_coupling_size_MHz": 0.191, "highest_NQR_line_MHz": 0.147}, "H3": {"Vzz_1e21_V_per_m2": 2.65, "asymmetry": 0.06, "isotope": "2H", "quadrupole_coupling_size_MHz": 0.183, "highest_NQR_line_MHz": 0.14}, "H4": {"Vzz_1e21_V_per_m2": 2.86, "asymmetry": 0.08, "isotope": "2H", "quadrupole_coupling_size_MHz": 0.198, "highest_NQR_line_MHz": 0.152}, "H5": {"Vzz_1e21_V_per_m2": 2.85, "asymmetry": 0.05, "isotope": "2H", "quadrupole_coupling_size_MHz": 0.197, "highest_NQR_line_MHz": 0.15}, "H6": {"Vzz_1e21_V_per_m2": 2.85, "asymmetry": 0.05, "isotope": "2H", "quadrupole_coupling_size_MHz": 0.197, "highest_NQR_line_MHz": 0.15}, "H7": {"Vzz_1e21_V_per_m2": 2.82, "asymmetry": 0.05, "isotope": "2H", "quadrupole_coupling_size_MHz": 0.195, "highest_NQR_line_MHz": 0.149}, "H8": {"Vzz_1e21_V_per_m2": 2.79, "asymmetry": 0.03, "isotope": "2H", "quadrupole_coupling_size_MHz": 0.193, "highest_NQR_line_MHz": 0.146}, "H9": {"Vzz_1e21_V_per_m2": 2.75, "asymmetry": 0.07, "isotope": "2H", "quadrupole_coupling_size_MHz": 0.19, "highest_NQR_line_MHz": 0.146}, "Cl": {"Vzz_1e21_V_per_m2": 9.23, "asymmetry": 0.2, "isotope": "35Cl", "quadrupole_coupling_size_MHz": 18.2, "highest_NQR_line_MHz": 9.18}}}, "ground_state": {"method": "r²SCAN+rVV10", "program": "dft", "energy_above_hull_meV_per_atom": 281, "magnetic_order": "none"}, "notes_on_the_results": {"notes": ["By Löwdin's projections, Cu's d orbitals hold 9.61 electrons, and dxy + dx²−y² − (dxz + dyz)/2 − dz² is −0.22, with z along the axis of Vzz. These counts move charge from anions to cations, so they compare only between sites with like neighbours, and to about 0.03 electron. A positive imbalance makes Vzz more positive, but uneven p orbitals, which aren't counted, often outweigh it.", "Where the asymmetry is near 1, Vzz's sign and axis say little.", "The remaining notes are on the crystal's structure and ground state.", "Its volume ends 6% smaller than in the measured structure from which it began. The calculation leaves out thermal and zero-point expansion."]}, "run_times": {"this_property": ["r²SCAN+rVV10 single point with electric field gradients (50 atoms, 75 k-points): 27 s on 16 vCPUs (AMD EPYC).", "r²SCAN+rVV10 single point (50 atoms, 75 k-points): 32 s on 16 vCPUs (AMD EPYC).", "Together these used 16 vCPU-minutes."]}}